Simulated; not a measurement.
{"formula": "Ag2Au5Sb", "space_group": "Cmmm", "property": "Mössbauer parameters", "of": {"nucleus": "121Sb"}, "method": {"name": "r²SCAN", "program": "dft", "known_error": "In our tests its isomer shifts missed 16 measured ones by 0.5 mm/s on average, and its quadrupole couplings missed 83 measured ones of various elements, three of them Sb's, by 10% in the median."}, "notes": ["The parameters are for atoms at rest. Velocities are for the γ ray of 37.13 keV. The coupling is eQVzz, for the ground level's tabulated quadrupole moment Q of −543 mb (Stone, IAEA, INDC(NDS)-0833, 2021).", "The isomer shift is against InSb, from the density at the nucleus by a straight line that is fitted to the measured shifts of 16 sites. In our tests that line put InSb itself at +0.47 mm/s, and not at zero. How well it ranks similar crystals hasn't been tested.", "Spin–orbit coupling is left out, which can move the gradients at and beside Au and Sb. In our tests it moved some heavy elements' by next to nothing, and Bi's in Bi₂Se₃ by over half."], "caution": "Some of these results are doubtful; see the notes after them.", "values": {"sites": {"Sb": {"isomer_shift_mm_per_s": -3.03, "quadrupole_coupling_mm_per_s": -3.3, "Vzz_1e21_V_per_m2": 7.52, "asymmetry": 0.64, "Vzz_axis": "along c"}}}, "structure": {"cell": {"a": 8.281, "b": 8.264, "c": 8.614}, "sites": [["Ag", "4g", 0.2514, 0, 0], ["Ag", "4k", 0, 0, 0.2359], ["Au", "4i", 0, 0.2488, 0], ["Au", "4j", 0, 0.2402, 0.5], ["Au", "4l", 0, 0.5, 0.2409], ["Au", "8m", 0.25, 0.25, 0.2373], ["Sb", "4h", 0.2544, 0, 0.5]], "relaxed_in": "r²SCAN", "starting_structure": "a calculated one from the Alexandria database"}, "ground_state": {"method": "r²SCAN", "program": "dft", "energy_above_hull_meV_per_atom": 79, "magnetic_order": "none"}, "notes_on_the_results": {"notes": ["At Sb, a coarser mesh of k-points changes the quadrupole coupling by 0.25 mm/s.", "By Löwdin's projections, Sb's valence shell holds 1.88 s and 3.57 p electrons, of which the p orbital along the axis of Vzz holds 1.17 electrons, and the two across it 1.20 each on average. These counts move charge from anions to cations, so they compare only between sites with like neighbours, and to about 0.03 electron. In our tests an imbalance of under 0.2 electron followed the gradient poorly. In a few test crystals an s electron was worth about −19 mm/s of shift, and a p electron +1."]}, "run_times": {"this_property": ["r²SCAN single point with electric field gradients, 2 runs (16 atoms): 21 s (300 k-points) and 64 s (640 k-points) on 16 vCPUs (Intel Xeon).", "r²SCAN single point (16 atoms, 300 k-points): 32 s on 16 vCPUs (Intel Xeon).", "Together these used 31 vCPU-minutes."]}}